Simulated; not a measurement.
{"material": "amorphous In₅₀Hf₂₄Zn₁₄Sn₁₂ oxide", "family": "amorphous oxide semiconductors", "design": {"base": "In", "second": "Hf", "second_percent": 24, "third": "Sn", "third_percent": 12, "fourth": "Zn", "fourth_percent": 14}, "nominal_atomic_percent": {"Hf": 9.2, "In": 19.16, "O": 61.69, "Sn": 4.6, "Zn": 5.36}, "method": "The learned potential PET-MAD-S 1.6 cooled 6 melts of about 100 atoms (starting temperature 3700 to 4500 K) at 82 to 290 K/ps, with its pressure corrected to DFT's, to 45% of their starting temperature, and then to 300 K in a few ps. r²SCAN+rVV10 then relaxed each glass's atoms and volume at 0 K. Springs kept the hot anions from pairing. So fast a quench leaves more disorder than a real glass has, and the composition may really crystallise or unmix. VASP then calculated the cells in r²SCAN+rVV10 at one k-point, without spin. A cell counts as relaxed if no force is over 0.15 eV/Å. A learned potential proposes how the ions follow a strain or a field, and directions in which it slides are pinned. That can leave one cell's modulus a fifth too high. The moduli are Voigt's averages, an upper bound. Neighbours are counted within 1.32 times the cation's usual distance to its three nearest anions, and their means are over the cations. The mean bond length averages each kind of bond's median. The formation energy is from the elements' crystals and molecules, whose runs had their own cutoff and k-meshes, with no correction. The electrons' responses are plain r²SCAN's. ε∞ is from our DFT code, by perturbation theory on a 3×3×3 mesh, with the cells as VASP had relaxed them. The ions' part of κ is VASP's, with Born charges from a finite field at one k-point. The spectrum is VASP's, of independent electrons on a 3×3×3 mesh, with the empty bands raised by HSE06's shift. Tauc's line is fitted where α is 30,000 to 200,000 per cm, and no gap is given where it ends well below the cells' lowest transitions. The index is at 633 nm, from our DFT code's ε∞, with that spectrum's dispersion.", "check_against_measurements": {"summary": "Against measurements on dense films and bulk glasses of oxides and oxynitrides, this method's mean error, and its root-mean-square error in a change, were: density 1% low and 5% (45 cases); Young's modulus 18% low and 21% (29 cases); index 1% high and 3% (34 cases); dielectric constant κ 3% low and 37% (76 cases); Tauc gap 13% low and 23% (31 cases, and 1 with no value). Over amorphous materials of all sorts, they were 1% high and 2% for 50 bond lengths, and 1% high and 13% for 53 coordination numbers. No formation energy or thermal conductivity was compared. Those cases had ε∞ from VASP's finite field at one k-point, so the index and κ with our DFT code's ε∞ haven't been compared with measurements.", "properties": {"density": {"bar": "met", "least_change_taken_as_resolved": "12%"}, "Young's modulus": {"bar": "missed, with an error in a change of 21% (23% among films), against a bar of 11% and 64% for predicting no change", "least_change_taken_as_resolved": "26%"}, "refractive index": {"bar": "missed, with an error in a change of 4.1% among films, against a bar of 3.5% and 19% for predicting no change", "least_change_taken_as_resolved": "7%"}, "dielectric constant κ": {"bar": "missed, with an error in a change of 37% (45% among films), against a bar of 15% and 90% for predicting no change", "least_change_taken_as_resolved": "57%"}, "mean bond length": {"bar": "missed, with an error in a change of 2.7% among films, against a bar of 2% and 22% for predicting no change", "least_change_taken_as_resolved": "4%"}, "mean coordination number": {"bar": "missed, with an error in a change of 13% (15% among films), against a bar of 10% and 69% for predicting no change", "least_change_taken_as_resolved": "17%"}}}, "density_g_per_cm3": {"mean": 7.349, "standard_error": 0.039, "cells": 6}, "youngs_modulus_gpa": {"mean": 104.434, "standard_error": 3.049, "cells": 6}, "refractive_index": {"mean": 2.12, "standard_error": 0.009, "cells": 4}, "static_dielectric_constant": {"mean": 17.794, "standard_error": 0.656, "cells": 4}, "mean_coordination": {"mean": 5.615, "standard_error": 0.035, "cells": 6}, "mean_bond_length_angstrom": {"mean": 2.112, "standard_error": 0.004, "cells": 6}, "formation_energy_ev_per_atom": {"mean": -2.27, "standard_error": 0.012, "cells": 6}, "reuss_lower_bound_on_youngs_modulus_gpa": 91.901, "neighbours": {"Hf": {"O": {"number": 6.236, "median_distance_angstrom": 2.099}}, "In": {"O": {"number": 5.629, "median_distance_angstrom": 2.156}}, "O": {"Hf": {"number": 0.922, "median_distance_angstrom": 2.099}, "In": {"number": 1.755, "median_distance_angstrom": 2.156}, "Sn": {"number": 0.427, "median_distance_angstrom": 2.055}, "Zn": {"number": 0.382, "median_distance_angstrom": 2.004}}, "Sn": {"O": {"number": 5.679, "median_distance_angstrom": 2.055}}, "Zn": {"O": {"number": 4.438, "median_distance_angstrom": 2.004}}}, "notes_on_the_results": {"remarks": ["2 of the 6 melts showed Bragg peaks at first, and ended amorphous only when cooled again, faster.", "HSE06's highest filled and lowest empty levels at Γ, which may be a defect's, lie 2.78, 2.73, 2.77, 3.04 eV apart in the cells. It puts the six levels on each side of the gap 1.14 eV further apart, on average, than r²SCAN does.", "No Tauc gap is given, since the fitted line ends below the cells' lowest transitions.", "The cells' own indices are 2.111, 2.135, 2.135, 2.099, and those cells' mean density is 7.319 g/cm³."]}, "run_times": ["r²SCAN response to a field in our DFT code, 4 runs (96 to 102 atoms): 33 to 39 s each on one H100."]}